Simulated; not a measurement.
{"material": "amorphous Al₀.₉Ta₀.₁O₁.₆ on monolayer MoS₂", "family": "amorphous insulators on monolayer channels", "design": {"channel": "MoS2", "host": "Al", "guest": "Ta", "share": 0.1, "nitrogen": 0}, "what": "one periodic stack of amorphous Al₀.₉Ta₀.₁O₁.₆ and monolayer MoS₂, with two interfaces", "formula": "Al45Mo12Ta5H8O84S24", "method": "A stack is periodic, with one perfect trigonal prismatic sheet of 12 formula units between the two faces of a film of the insulator. The film was melted and quenched alone by the learned potential PET-MAD, with every mass set to 25 u, and four hydrogens on each face, which extra anions balance (two H₂O in an oxide). Restraints kept it within 21 Å, the anions apart, and each hydrogen on an anion near its face. That potential, with D3's dispersion, laid the sheet on the film and set the stack's height. Then r²SCAN+rVV10 relaxed its atoms for up to about eight steps at Γ, and r²SCAN at one other k-point lined up the sheet and the film's middle by the potentials at their atoms. The insulator's edges are medians over 6 cells of the glass alone, which PET-MAD quenched and r²SCAN relaxed. They are from PBE0 with 1/ε∞ of exact exchange, in one snapshot of PET-MAD's zero-point and 300 K vibrations. The sheet is cut from the 2H crystal, as r²SCAN+rVV10 relaxes that. Its edges are the free sheet's in HSE06, each moved as spin–orbit coupling moves r²SCAN's. The code is our DFT code, but for the crystal, the spin–orbit shifts and the glass's ε∞, which are VASP's.", "check_against_measurements": {"summary": "This method failed its check, against 20 barriers for holes by photoemission on MoS₂ and WS₂ of one or more layers. A change of insulator was 1.31 eV off (root mean square), where 0.5 was allowed and predicting no change gives 1.28. The values were 1.0 eV off, and the worst, one each of TiO₂ and ZnO, 2.5 eV. Three changes of channel on silica were 0.95 eV off, against 0.57. Six conduction edges by internal photoemission were from 0.4 eV too low to 1.4 eV too high. These figures are from before hydrogen was tethered to the anions in the melt. The channel's gap, which the barrier for electrons subtracts, is unchecked, as are the density, the permittivity and the bonds.", "properties": {}}, "caveats": ["The barriers rest on the dipoles of the film's faces, which the potential and the assumed amount of hydrogen set, and the standard errors leave that out. The potential feels no long-range field, and nothing keeps a film unpolarised. So a stack's barriers are for the film's middle, between faces whose own can differ by 2 eV. An insulator that is grown on a sheet may meet it quite differently, and its screening of the sheet's gap isn't included.", "A stack has a gap if r²SCAN gives it over 0.3 eV at its one k-point. The others are averaged in, and the mean is unsound if they are the majority.", "By our own rule, a cell is partly crystallised if its cations' strongest Bragg peak is over half a perfect crystal's. Glassy ones have 0.15 to 0.4 of it, and some lie between.", "The hybrid's gaps of these glasses can miss those of real films by about 2 eV either way. Silica's is 9.9 eV against a measured 8.9 (Afanas'ev and Stesmans, 2000).", "The quick quench leaves defects in some films, such as molecules of water, or silicon with under four anions."], "against_photoemission": "This very pair wasn't compared. In the check's Al₂O₃ on monolayer MoS₂, the insulator's conduction edge over the channel's valence edge is 0.31 eV above one group's measured value, and the barrier for holes is 0.61 eV below one group's measured value. In the check's Al₂O₃ on multilayer MoS₂, the barrier for holes is within 0.1 eV of the median of 2 series of measurements (whose values span 0.0 eV). This design may miss by another amount.", "this_stack": {"electron_barrier_ev": 2.533, "hole_barrier_ev": 2.536, "r2scan_gap_at_one_k_point_ev": 2.114}, "mean_of_all_stacks": {"electron_barrier_ev": 2.095, "hole_barrier_ev": 2.972, "percent_with_a_gap": 100.0}, "partly_crystallised": false, "strongest_bragg_peak_of_the_cations": 0.228, "closest_pair_across_without_hydrogen": {"atoms": "S–O", "angstrom": 2.89}, "hydrogens_on_no_anion": 0, "oxygens_with_two_or_more_hydrogens": 1, "quench_ps": 15.0, "structure_from_learned_potential": {"lattice_angstrom": [[11.0, 0.0, 0.0], [-5.5, 9.526, 0.0], [0.0, 0.0, 25.819]], "sites_fractional": [["Mo", 0.1767, 0.6797, 0.0533], ["S", 0.8424, 0.3483, 0.9945], ["S", 0.8433, 0.3461, 0.114], ["Mo", 0.3441, 0.013, 0.0527], ["S", 0.0095, 0.6791, 0.9936], ["S", 0.0116, 0.6805, 0.114], ["Mo", 0.1762, 0.1803, 0.053], ["S", 0.8443, 0.8467, 0.9942], ["S", 0.8437, 0.8476, 0.1139], ["Mo", 0.3423, 0.5128, 0.0538], ["S", 0.0089, 0.18, 0.9929], ["S", 0.0095, 0.1809, 0.1132], ["Mo", 0.5096, 0.8462, 0.0533], ["S", 0.1768, 0.5133, 0.9932], ["S", 0.1763, 0.5139, 0.1137], ["Mo", 0.5085, 0.3453, 0.0536], ["S", 0.176, 0.0127, 0.993], ["S", 0.1787, 0.014, 0.1124], ["Mo", 0.6759, 0.68, 0.054], ["S", 0.3431, 0.3472, 0.9932], ["S", 0.342, 0.346, 0.1136], ["Mo", 0.843, 0.0137, 0.0533], ["S", 0.509, 0.6786, 0.9939], ["S", 0.5087, 0.6799, 0.1139], ["Mo", 0.6757, 0.1795, 0.0536], ["S", 0.3434, 0.8459, 0.9927], ["S", 0.3431, 0.8469, 0.1132], ["Mo", 0.8438, 0.5138, 0.0544], ["S", 0.5103, 0.1803, 0.993], ["S", 0.5084, 0.1785, 0.1134], ["Mo", 0.0104, 0.8458, 0.0538], ["S", 0.6768, 0.5136, 0.9941], ["S", 0.6754, 0.5127, 0.114], ["Mo", 0.01, 0.3473, 0.0533], ["S", 0.6766, 0.0134, 0.9932], ["S", 0.6763, 0.0133, 0.1136], ["O", 0.9336, 0.8337, 0.7239], ["Al", 0.7185, 0.8714, 0.8371], ["Al", 0.3796, 0.1474, 0.3439], ["Al", 0.4686, 0.9641, 0.6786], ["O", 0.8574, 0.5375, 0.7203], ["O", 0.4551, 0.1809, 0.5856], ["O", 0.2435, 0.8974, 0.5539], ["Al", 0.212, 0.697, 0.5108], ["O", 0.355, 0.7835, 0.663], ["O", 0.7423, 0.0951, 0.5713], ["Al", 0.2886, 0.4856, 0.5163], ["O", 0.7304, 0.3001, 0.5349], ["O", 0.4401, 0.2686, 0.3965], ["Al", 0.6413, 0.3756, 0.7832], ["O", 0.6058, 0.5589, 0.4257], ["Al", 0.0128, 0.2777, 0.7219], ["Al", 0.1619, 0.811, 0.3948], ["Al", 0.6157, 0.417, 0.3976], ["O", 0.1854, 0.2059, 0.3918], ["O", 0.1096, 0.576, 0.833], ["Ta", 0.4284, 0.766, 0.597], ["O", 0.0766, 0.2826, 0.6515], ["Al", 0.0724, 0.2637, 0.4294], ["Al", 0.5933, 0.5371, 0.4959], ["Al", 0.2569, 0.3339, 0.3381], ["O", 0.6615, 0.0515, 0.6731], ["O", 0.3564, 0.0362, 0.6723], ["O", 0.8844, 0.9091, 0.8172], ["Al", 0.5014, 0.8765, 0.7891], ["O", 0.0327, 0.6335, 0.5382], ["O", 0.2083, 0.1257, 0.5973], ["O", 0.2698, 0.3809, 0.5727], ["O", 0.9736, 0.8633, 0.5297], ["O", 0.0904, 0.867, 0.6275], ["O", 0.8606, 0.2927, 0.7019], ["Ta", 0.6933, 0.3275, 0.2934], ["O", 0.964, 0.2718, 0.7968], ["Al", 0.4584, 0.4919, 0.6722], ["O", 0.996, 0.8112, 0.3853], ["O", 0.9144, 0.2124, 0.4694], ["O", 0.503, 0.0965, 0.4969], ["O", 0.9038, 0.9952, 0.6365], ["O", 0.096, 0.5403, 0.6575], ["O", 0.3196, 0.7321, 0.7581], ["O", 0.9066, 0.1503, 0.3781], ["Al", 0.328, 0.2586, 0.4508], ["Al", 0.0533, 0.7928, 0.564], ["O", 0.1033, 0.2742, 0.2957], ["O", 0.3798, 0.8554, 0.8416], ["O", 0.3434, 0.5584, 0.6548], ["Al", 0.801, 0.1936, 0.8296], ["O", 0.4157, 0.8077, 0.5189], ["O", 0.8298, 0.8547, 0.2503], ["Al", 0.7379, 0.9921, 0.6258], ["Al", 0.718, 0.5501, 0.6013], ["O", 0.5727, 0.7548, 0.7947], ["Al", 0.6108, 0.282, 0.4861], ["O", 0.9975, 0.3773, 0.5652], ["O", 0.0064, 0.132, 0.5467], ["Al", 0.5369, 0.6289, 0.3777], ["O", 0.6757, 0.8045, 0.8987], ["O", 0.8928, 0.6573, 0.2868], ["Al", 0.9416, 0.8603, 0.6557], ["O", 0.3974, 0.4951, 0.3454], ["O", 0.611, 0.8126, 0.6087], ["O", 0.7344, 0.5615, 0.5335], ["O", 0.4901, 0.3183, 0.8268], ["O", 0.1549, 0.4508, 0.7407], ["Al", 0.2446, 0.5877, 0.4023], ["O", 0.2714, 0.1435, 0.7526], ["O", 0.3655, 0.3048, 0.6656], ["O", 0.8236, 0.4681, 0.6164], ["O", 0.0613, 0.0515, 0.2174], ["O", 0.5767, 0.2776, 0.7212], ["O", 0.4041, 0.4388, 0.753], ["O", 0.223, 0.8269, 0.46], ["O", 0.5165, 0.0082, 0.7459], ["O", 0.5372, 0.4769, 0.6094], ["O", 0.8571, 0.3247, 0.3077], ["Al", 0.9139, 0.4644, 0.675], ["O", 0.6948, 0.7328, 0.3443], ["Ta", 0.3146, 0.2882, 0.8073], ["O", 0.4377, 0.6925, 0.4113], ["O", 0.5318, 0.1639, 0.3135], ["O", 0.668, 0.4504, 0.333], ["O", 0.231, 0.3424, 0.4699], ["O", 0.1573, 0.871, 0.7972], ["Ta", 0.0448, 0.9951, 0.7777], ["Al", 0.1617, 0.4463, 0.6141], ["O", 0.0169, 0.1169, 0.7372], ["O", 0.9838, 0.026, 0.4426], ["Al", 0.2496, 0.6118, 0.7024], ["O", 0.2466, 0.9944, 0.3744], ["O", 0.7079, 0.3598, 0.4322], ["Al", 0.3967, 0.1936, 0.7038], ["Al", 0.3798, 0.3005, 0.5957], ["Al", 0.2116, 0.7394, 0.8085], ["O", 0.482, 0.6095, 0.5072], ["Al", 0.5147, 0.7721, 0.4728], ["Al", 0.1207, 0.4346, 0.8094], ["O", 0.6775, 0.9089, 0.4559], ["Al", 0.3182, 0.9874, 0.4949], ["O", 0.4841, 0.3466, 0.4937], ["O", 0.2329, 0.088, 0.4811], ["Al", 0.1187, 0.1266, 0.2767], ["O", 0.4804, 0.9636, 0.601], ["Al", 0.8286, 0.0473, 0.4341], ["O", 0.2105, 0.5638, 0.471], ["Al", 0.5561, 0.5987, 0.7692], ["O", 0.8105, 0.6918, 0.6424], ["O", 0.123, 0.4049, 0.381], ["O", 0.682, 0.0066, 0.8222], ["Al", 0.0647, 0.1474, 0.6123], ["Ta", 0.8755, 0.7828, 0.3225], ["Al", 0.9804, 0.2915, 0.3357], ["Al", 0.5852, 0.1263, 0.5646], ["O", 0.1854, 0.6828, 0.3694], ["Al", 0.0521, 0.0283, 0.5068], ["Al", 0.68, 0.1841, 0.7274], ["Al", 0.8922, 0.4585, 0.556], ["Al", 0.0855, 0.0112, 0.3875], ["O", 0.6916, 0.5599, 0.7831], ["Al", 0.8995, 0.2095, 0.5373], ["O", 0.6118, 0.6286, 0.7038], ["O", 0.8293, 0.2299, 0.8949], ["Al", 0.2793, 0.0144, 0.61], ["O", 0.7145, 0.2646, 0.7935], ["O", 0.0171, 0.9923, 0.3216], ["O", 0.2478, 0.3992, 0.8375], ["Al", 0.7885, 0.6475, 0.7181], ["O", 0.1548, 0.1156, 0.8341], ["O", 0.2551, 0.6006, 0.5665], ["O", 0.6763, 0.3515, 0.2232], ["O", 0.2941, 0.2089, 0.3011], ["H", 0.9166, 0.9248, 0.2301], ["H", 0.1144, 0.0543, 0.1872], ["H", 0.6996, 0.4205, 0.1962], ["H", 0.7723, 0.7801, 0.2265], ["H", 0.2446, 0.9569, 0.8045], ["H", 0.9096, 0.3192, 0.9028], ["H", 0.7071, 0.7416, 0.9095], ["H", 0.4023, 0.8744, 0.8776]]}, "structure_after_r2scan": {"lattice_angstrom": [[11.0, 0.0, 0.0], [-5.5, 9.526, 0.0], [0.0, 0.0, 25.819]], "sites_fractional": [["Mo", 0.188, 0.7214, 0.0506], ["S", 0.855, 0.3902, 0.991], ["S", 0.8548, 0.3881, 0.1112], ["Mo", 0.356, 0.0552, 0.0499], ["S", 0.0213, 0.7214, 0.9901], ["S", 0.0222, 0.7223, 0.1115], ["Mo", 0.1881, 0.2222, 0.0502], ["S", 0.8555, 0.8888, 0.9907], ["S", 0.8547, 0.8885, 0.1111], ["Mo", 0.3546, 0.5548, 0.0512], ["S", 0.0212, 0.222, 0.9898], ["S", 0.0219, 0.222, 0.111], ["Mo", 0.5217, 0.8879, 0.0511], ["S", 0.1885, 0.5548, 0.9901], ["S", 0.1878, 0.5551, 0.1114], ["Mo", 0.5212, 0.3876, 0.0505], ["S", 0.188, 0.0548, 0.9897], ["S", 0.19, 0.0559, 0.1098], ["Mo", 0.6875, 0.7218, 0.0509], ["S", 0.3551, 0.3891, 0.9899], ["S", 0.3546, 0.3872, 0.1111], ["Mo", 0.8549, 0.0555, 0.0506], ["S", 0.5201, 0.721, 0.9909], ["S", 0.5213, 0.7214, 0.1118], ["Mo", 0.6881, 0.2212, 0.0505], ["S", 0.3555, 0.8875, 0.9899], ["S", 0.3547, 0.8887, 0.1109], ["Mo", 0.8553, 0.556, 0.0512], ["S", 0.5225, 0.2219, 0.9895], ["S", 0.5212, 0.2208, 0.1107], ["Mo", 0.0217, 0.8881, 0.0507], ["S", 0.6885, 0.5556, 0.9905], ["S", 0.6873, 0.5545, 0.1114], ["Mo", 0.0218, 0.3885, 0.0507], ["S", 0.6874, 0.0537, 0.9902], ["S", 0.6886, 0.0554, 0.1114], ["O", 0.9287, 0.823, 0.7249], ["Al", 0.7152, 0.8573, 0.8376], ["Al", 0.3752, 0.1365, 0.3439], ["Al", 0.4661, 0.9532, 0.6796], ["O", 0.86, 0.5302, 0.7212], ["O", 0.4528, 0.1702, 0.5872], ["O", 0.2401, 0.8866, 0.5551], ["Al", 0.2086, 0.6863, 0.512], ["O", 0.3523, 0.7724, 0.6643], ["O", 0.7391, 0.083, 0.5719], ["Al", 0.2846, 0.474, 0.5173], ["O", 0.7276, 0.289, 0.5364], ["O", 0.4348, 0.2576, 0.3968], ["Al", 0.6368, 0.3626, 0.7857], ["O", 0.601, 0.5476, 0.4266], ["Al", 0.0102, 0.2661, 0.7227], ["Al", 0.1575, 0.8002, 0.3956], ["Al", 0.6107, 0.4051, 0.3988], ["O", 0.1797, 0.1941, 0.3926], ["O", 0.1042, 0.565, 0.8331], ["Ta", 0.4246, 0.7533, 0.5983], ["O", 0.073, 0.2711, 0.6521], ["Al", 0.0689, 0.2532, 0.43], ["Al", 0.589, 0.5263, 0.4967], ["Al", 0.2523, 0.3216, 0.3388], ["O", 0.659, 0.0405, 0.6737], ["O", 0.3541, 0.0259, 0.6739], ["O", 0.8826, 0.8999, 0.8179], ["Al", 0.4982, 0.8647, 0.7903], ["O", 0.0305, 0.6227, 0.5399], ["O", 0.2062, 0.1153, 0.5994], ["O", 0.2674, 0.3702, 0.5737], ["O", 0.9706, 0.8514, 0.5311], ["O", 0.0879, 0.8563, 0.6292], ["O", 0.8581, 0.2822, 0.7028], ["Ta", 0.6913, 0.3217, 0.2942], ["O", 0.9597, 0.2587, 0.7976], ["Al", 0.4561, 0.481, 0.6735], ["O", 0.9911, 0.7992, 0.3855], ["O", 0.9113, 0.2008, 0.4703], ["O", 0.4995, 0.0857, 0.4982], ["O", 0.9002, 0.9835, 0.6372], ["O", 0.0938, 0.5291, 0.6583], ["O", 0.3175, 0.7196, 0.7593], ["O", 0.9045, 0.1405, 0.3789], ["Al", 0.3234, 0.2466, 0.4515], ["Al", 0.05, 0.7816, 0.5658], ["O", 0.0985, 0.2631, 0.2967], ["O", 0.3756, 0.8424, 0.8424], ["O", 0.3414, 0.5478, 0.656], ["Al", 0.7979, 0.1823, 0.8313], ["O", 0.4112, 0.7964, 0.5195], ["O", 0.8211, 0.8426, 0.2508], ["Al", 0.7344, 0.9799, 0.6264], ["Al", 0.7148, 0.5389, 0.6021], ["O", 0.5703, 0.7446, 0.7946], ["Al", 0.6079, 0.2716, 0.4877], ["O", 0.995, 0.3657, 0.5658], ["O", 0.0039, 0.1201, 0.5474], ["Al", 0.5321, 0.6169, 0.3782], ["O", 0.6761, 0.7706, 0.8958], ["O", 0.8896, 0.6477, 0.2862], ["Al", 0.9381, 0.849, 0.6569], ["O", 0.3954, 0.4815, 0.3455], ["O", 0.6081, 0.801, 0.6086], ["O", 0.7294, 0.549, 0.5342], ["O", 0.4872, 0.307, 0.8296], ["O", 0.1519, 0.4388, 0.7417], ["Al", 0.2392, 0.5771, 0.4037], ["O", 0.2722, 0.1331, 0.7546], ["O", 0.3628, 0.2944, 0.6672], ["O", 0.8215, 0.4576, 0.6174], ["O", 0.0541, 0.0374, 0.2182], ["O", 0.5748, 0.2675, 0.7227], ["O", 0.4023, 0.4269, 0.7547], ["O", 0.219, 0.8162, 0.4609], ["O", 0.5154, 0.9972, 0.747], ["O", 0.5342, 0.4656, 0.6107], ["O", 0.8533, 0.3161, 0.309], ["Al", 0.9123, 0.4541, 0.676], ["O", 0.6904, 0.7215, 0.345], ["Ta", 0.3123, 0.2779, 0.8094], ["O", 0.432, 0.6795, 0.4119], ["O", 0.5279, 0.1577, 0.3125], ["O", 0.6688, 0.4437, 0.3351], ["O", 0.2279, 0.3318, 0.4706], ["O", 0.1569, 0.8604, 0.7934], ["Ta", 0.0431, 0.9847, 0.7789], ["Al", 0.1583, 0.4347, 0.615], ["O", 0.0192, 0.1079, 0.7374], ["O", 0.9783, 0.0122, 0.4431], ["Al", 0.2465, 0.6003, 0.7036], ["O", 0.2418, 0.9831, 0.3746], ["O", 0.7023, 0.3471, 0.4332], ["Al", 0.3953, 0.1841, 0.7051], ["Al", 0.3767, 0.2895, 0.5972], ["Al", 0.2085, 0.7287, 0.8088], ["O", 0.4776, 0.5985, 0.5078], ["Al", 0.5099, 0.7606, 0.4733], ["Al", 0.1156, 0.4228, 0.8104], ["O", 0.6724, 0.8969, 0.4557], ["Al", 0.3148, 0.9761, 0.4961], ["O", 0.4805, 0.3356, 0.4939], ["O", 0.2286, 0.0759, 0.4819], ["Al", 0.1121, 0.1152, 0.277], ["O", 0.4761, 0.9512, 0.602], ["Al", 0.8246, 0.036, 0.4345], ["O", 0.2063, 0.5529, 0.4722], ["Al", 0.5543, 0.5868, 0.7707], ["O", 0.8078, 0.6808, 0.643], ["O", 0.1198, 0.395, 0.3821], ["O", 0.6791, 0.9944, 0.8252], ["Al", 0.0617, 0.1359, 0.6132], ["Ta", 0.8708, 0.771, 0.3228], ["Al", 0.9767, 0.2822, 0.3367], ["Al", 0.5819, 0.1145, 0.5659], ["O", 0.1816, 0.6726, 0.3702], ["Al", 0.0469, 0.0151, 0.5071], ["Al", 0.6782, 0.1735, 0.7286], ["Al", 0.8899, 0.4469, 0.5572], ["Al", 0.0804, 0.9999, 0.3878], ["O", 0.6893, 0.5473, 0.7845], ["Al", 0.8966, 0.1975, 0.5381], ["O", 0.6097, 0.6159, 0.7051], ["O", 0.8255, 0.2285, 0.8959], ["Al", 0.2769, 0.0036, 0.6114], ["O", 0.7111, 0.2525, 0.7948], ["O", 0.0114, 0.9799, 0.3219], ["O", 0.2431, 0.3878, 0.8385], ["Al", 0.7871, 0.636, 0.7192], ["O", 0.1508, 0.1049, 0.8355], ["O", 0.2518, 0.5893, 0.5676], ["O", 0.6771, 0.3562, 0.2241], ["O", 0.2869, 0.1956, 0.3017], ["H", 0.9067, 0.9107, 0.2299], ["H", 0.1052, 0.0512, 0.1863], ["H", 0.7381, 0.435, 0.2026], ["H", 0.7593, 0.7675, 0.2279], ["H", 0.2482, 0.9443, 0.7885], ["H", 0.8911, 0.3262, 0.9018], ["H", 0.7371, 0.7357, 0.9057], ["H", 0.3979, 0.8945, 0.8741]]}, "definitions": "The barrier for holes is the channel's valence edge less the insulator's, and that for electrons is the insulator's conduction edge less the channel's. By our own rule, the glass's valence edge passes over one filled level for every 20 anions, which in oxides usually puts it 0.2 to 0.7 eV under the highest, and with nitrogen can put it further. Its conduction edge passes over up to as many empty levels that are spread over fewer than ten atoms.", "run_times": ["r²SCAN and HSE06 on the channel in our DFT code, 2 runs (3 to 12 atoms): 8 to 30 s each on 16 vCPUs (AMD EPYC, Intel Xeon).", "melt, quench and vibrations of the glass with PET-MAD, 6 runs (120 atoms): 1,662 to 2,682 s each on 4 vCPUs (AMD EPYC).", "r²SCAN relaxation of the glass in our DFT code, 6 runs (120 atoms): 97 to 299 s each on 16 vCPUs (AMD EPYC, Intel Xeon).", "levels of the glass in our DFT code, once with HSE06 and twice with dielectric-dependent PBE0, 6 runs (120 atoms): 149 to 371 s each on 16 vCPUs (AMD EPYC, Intel Xeon).", "melt and quench of the film with PET-MAD, 16 runs (142 atoms): 1,902 to 4,614 s each on 4 vCPUs (AMD EPYC).", "relaxation of the sheet on the film with PET-MAD and D3, 16 runs (178 atoms): 431 to 839 s each on 4 vCPUs (AMD EPYC).", "r²SCAN+rVV10 relaxation of the stack in our DFT code, 16 runs (178 atoms): 46 to 203 s each on 16 vCPUs (AMD EPYC, Intel Xeon)."]}